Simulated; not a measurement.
{"formula": "RbLiTeI6", "space_group": "P312", "property": "orbital make-up of the electronic states", "method": {"name": "r²SCAN+rVV10, with Löwdin's projections of the states", "program": "our DFT code", "known_error": "In our tests on 61 crystals, our DFT code and VASP agreed within 0.05 eV on a centre and 1 point on a share nine times in ten, but another choice of orbitals often changes a share by 10 to 60% of itself, and typically moves a centre by 0.1 eV, or by 0.3 for an early metal's d and 0.7 for a metal's p."}, "notes": ["Our DFT code projects the states on free atoms' orbitals, made orthogonal by Löwdin's method, and our own script averages over energy, so counts and shares are approximate.", "A shell's centre is the mean energy of the middle 80% of its filled states, over all its element's atoms, and its marks are the means around their 10% and 90% points. Its count includes its share of the bonds, so a formally empty shell has one too.", "Energies are from the valence-band top, and states are counted down to −17 eV. A shell may have gaps between its marks, so its centre is a mean and needn't be a level. Weight in a distant band can pull a mark far out, and the centre too.", "The shares of the highest filled and the lowest empty state are means over any states that are degenerate with them. Those within 0.3 eV can differ, since a flatter band nearby can outweigh that state.", "The rest of the states lies in shells that aren't named, such as most elements' outer s, or in no orbital, as between the atoms. Most metals' empty p shells aren't projected on, so their neighbours' counts and shares take in part of that weight.", "These states are calculated without spin–orbit coupling, which would split I 5p, Rb 4p and Te 5p.", "The remaining notes are on the crystal's structure and ground state.", "The gap of a halide in r²SCAN+rVV10 is typically 25 to 35% too narrow, by our tests.", "With spin–orbit coupling a gap in r²SCAN+rVV10 is usually too narrow, so it needn't be nearer the real one than the gap without."], "values": {"filled_shells": {"Rb 4p": {"electrons_per_atom": 6.0, "centre_eV": -9.79, "lower_mark_eV": -10.0, "upper_mark_eV": -9.7}, "Te 5s": {"electrons_per_atom": 2.0, "centre_eV": -11.18, "lower_mark_eV": -13.2, "upper_mark_eV": -3.7}, "Te 5p": {"electrons_per_atom": 3.2, "centre_eV": null, "lower_mark_eV": null, "upper_mark_eV": -3.4}, "I 5p": {"electrons_per_atom": 5.4, "centre_eV": -1.0, "lower_mark_eV": -3.0, "upper_mark_eV": -0.1}}, "shares_within_0.3_eV_of_the_valence_band_top_percent": {"I 5p": 97, "Te 5s": 2, "the rest": 1}, "shares_within_0.3_eV_of_the_conduction_band_bottom_percent": {"I 5p": 49, "Te 5p": 44, "the rest": 8}, "shares_of_the_highest_filled_state_percent": {"I 5p": 93, "Te 5s": 6, "the rest": 1}, "shares_of_the_lowest_empty_state_percent": {"I 5p": 47, "Te 5p": 45, "the rest": 8}}, "structure": {"cell": {"a": 7.612, "c": 7.787}, "sites": [["Rb", "1a", 0, 0, 0], ["Li", "1d", "1/3", "2/3", 0.5], ["Te", "1f", "2/3", "1/3", 0.5], ["I", "6l", 0.371, -0.0013, 0.7202]], "relaxed_in": "r²SCAN+rVV10", "starting_structure": "a calculated one from the Alexandria database"}, "ground_state": {"method": "r²SCAN+rVV10", "program": "our DFT code", "energy_above_hull_meV_per_atom": 67, "magnetic_order": "none"}, "notes_on_the_results": {"notes": ["Part of Te 5p lies far down, among the s bands, which pull its lower mark down to −8.8 eV, and can pull its centre too, which comes out at −4.04 eV, so neither is given as a value.", "The highest energy at which Rb 4p holds most of the states is −9.56 eV, and the next band begins 5.60 eV above that."]}, "run_times": {"this_property": ["Our DFT code, r²SCAN+rVV10 single point with density of states (9 atoms, 4×4×4 k-mesh, 567-point k-mesh for the density of states): 54 s on 16 vCPUs (Intel Xeon)."]}}